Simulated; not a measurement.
{"formula": "Y4Pd3Zn", "space_group": "Pmm2", "property": "optical response and colour of a metal", "method": {"name": "r²SCAN", "program": "dft", "known_error": "In our tests on 21 metals, its reflectance near 633 nm missed the measured one by 4 percentage points in the median, but by 19 to 28 in copper, TiN and AuAl₂, and in an earlier test by 38 in VN."}, "notes": ["The spectrum is that of independent particles, without local fields or spin–orbit coupling. The free electrons' damping isn't calculated, but taken as 0.1 eV. The transitions between bands are smeared by 0.1 eV, and their lifetimes, which would smooth peaks and dips, are left out.", "A reflectance is a flat surface's at normal incidence, and the colour is that of its mirror reflection in daylight. They and ε are means over polarisations. The film is free-standing and has that mean ε, and the sunlight is AM1.5G. The sphere is far smaller than the wavelength, and a value for a range is a mean over photon energy.", "The lowest plasmon is taken as the first energy at which ε₁ rises through zero with an ε₂ under 2, or under 5 if that zero is sharp. The strongest peak of energy loss can lie far higher. Over 8 eV ε₁ often grazes zero, so the plasmon can be many eV wide, and another zero could have counted. Its energy hasn't been tested against measurement."], "values": {"unscreened_plasma_energy_of_free_electrons_eV": 3.3, "least_unscreened_plasma_energy_over_polarisations_eV": 2.39, "polarisation_of_plasmon_and_onset": "along b", "lowest_plasmon_eV": 11.96, "interband_onset_eV": null, "reflectance_percent": {"450 nm": 45, "550 nm": 54, "633 nm": 55, "650 nm": 54}, "permittivity_at_633_nm": {"ε1": -4.1, "ε2": 14}, "interband_ε2": {"0.5 eV": 85, "0.75 eV": 55, "1 eV": 38, "1.25 eV": 30, "1.5 eV": 19, "2 eV": 14, "3 eV": 7.4, "5 eV": 6.2}, "plasmonic_quality_−ε1/ε2_at_633_nm": 0.29, "colour_CIELAB": {"L*": 78, "a*": -2, "b*": 9, "C*": 9}, "sunlight_absorbed_by_an_opaque_piece_percent": 39, "daylight_through_a_10_nm_film_percent": 34, "width_of_hyperbolic_range_eV": 0.0, "absorption_of_a_small_sphere_in_water_um2_per_um3": {"400 to 700 nm": 26, "700 to 1350 nm": 6.1}, "mean_interband_ε2_from_800_to_2500_nm": 42}, "structure": {"cell": {"a": 3.76, "b": 4.514, "c": 10.66}, "sites": [["Y", "1a", 0, 0, 0], ["Y", "1b", 0, 0.5, 0.2854], ["Y", "1c", 0.5, 0, 0.5044], ["Y", "1d", 0.5, 0.5, 0.774], ["Pd", "1a", 0, 0, 0.7248], ["Pd", "1b", 0, 0.5, 0.5554], ["Pd", "1c", 0.5, 0, 0.2165], ["Zn", "1d", 0.5, 0.5, 0.0642]], "relaxed_in": "r²SCAN", "starting_structure": "a calculated one from the Alexandria database"}, "ground_state": {"method": "r²SCAN", "program": "dft", "energy_above_hull_meV_per_atom": 2, "magnetic_order": "none"}, "notes_on_the_results": {"notes": ["The free electrons' plasma energy is 3.30 eV (3.6 along a, 3.7 along b and 2.4 along c). The plasmon is given for light polarised along b, where the crystal conducts best. That polarisation's ε₁ first rises through zero at 2.56 eV, but with an ε₂ of 7.1 that is too damped to count as a plasmon. The lowest zero that is sharp, or has little loss, is the plasmon at 11.96 eV.", "Up to 8 eV, the mean ε₂ of the transitions between bands has a local peak of 5.2 at 6.8 eV. For light polarised along b, the ε₂ of the transitions between bands is already over 1 at 0.3 eV, the lowest energy that is looked at, so no onset is given. A clear window, in which it stays under 1 just above the plasmon, is looked for only where the plasmon lies under 5 eV.", "At 633 nm, by axis, ε is −2.9 + 17i along a, −2.4 + 12i along b and −6.9 + 14i along c. Depending on the polarisation, it reflects 55% along a, 50% along b and 60% along c, a contrast of 10 points.", "The absorption of a small sphere of it in water has no strong, clear peak between 0.5 and 5 eV, but rises to 80 μm² per μm³ by 5 eV. The sphere's plasmon needs ε₁ near −3.5 and a small ε₂.", "From 2.56 eV to 3.63 eV, ε₁ is negative for one polarisation and positive for another, and that is the widest of several such stretches. But to count as hyperbolic it has to be larger in size than ε₂ in both, and no such range is 0.05 eV wide. Within that stretch it comes nearest at 3.10 eV, where ε is −2.0 + 7.0i along a, 2.3 + 8.0i along b and −0.45 + 7.2i along c."]}, "run_times": {"this_property": ["r²SCAN single point with independent-particle optics (8 atoms, 336 k-points, 87 empty bands): 41 min on 4 vCPUs (AMD EPYC)."]}}